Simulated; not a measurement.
{"material": "amorphous Si₃₆N₃₄H₃₀ at 2.530 g/cm³", "family": "covalent amorphous films", "design": {"base": "Si", "second": "N", "second_percent": 34, "third": "H", "third_percent": 30, "fourth": null, "fourth_percent": 0, "packing": 98}, "nominal_atomic_percent": {"H": 30.0, "N": 34.0, "Si": 36.0}, "method": "One cell of this glass, which learned potentials quenched from the melt and DFT then relaxed. One cell's values scatter about the glass's. Springs hindered gas molecules from forming while it was hot, and where there is Si they also hinder any O from bonding to C or H. The density is an input. So fast a quench leaves far more dangling bonds than a real film has, and the composition may really crystallise or unmix. VASP then calculated the cells in r²SCAN+rVV10 at one k-point, without spin. A cell counts as relaxed if no force is over 0.15 eV/Å. A learned potential proposes how the ions follow a strain or a field, and directions in which it slides are pinned. That can leave one cell's modulus a fifth too high. The moduli are Voigt's averages, an upper bound. Neighbours are counted within 0.4 Å of the sum of their covalent radii but not across four-membered rings, and their means are over the atoms other than hydrogen. The mean bond length averages each kind of bond's median, and leaves out bonds to hydrogen. The formation energy is from the elements' crystals and molecules, whose runs had their own cutoff and k-meshes, with no correction. The electrons' responses are plain r²SCAN's. The spectrum is of independent electrons on a finer mesh, with the empty bands raised by HSE06's shift. The index is at 633 nm, from ε∞ in a finite field, with that spectrum's dispersion. A defect's absorption can pull a cell's index below √ε∞.", "check_against_measurements": {"summary": "Against measurements on deposited films, at their measured densities, this method's mean error, and its root-mean-square error in a change, were: Young's modulus 15% high and 31% (9 cases, and 4 with no value); index 31% high and 76% (10 cases, and 7 with no value); dielectric constant κ 4% low and 23% (13 cases, and 1 with no value). Over amorphous materials of all sorts, they were 1% high and 2% for 50 bond lengths, and 1% high and 13% for 53 coordination numbers. The index did no better than predicting no change. No formation energy or thermal conductivity was compared.", "properties": {"Young's modulus": {"bar": "missed, with an error in a change of 31%, against a bar of 22% and 143% for predicting no change", "least_change_taken_as_resolved": "37%"}, "dielectric constant κ": {"bar": "missed, with an error in a change of 23%, against a bar of 15% and 40% for predicting no change", "least_change_taken_as_resolved": "27%"}, "mean bond length": {"bar": "missed, with an error in a change of 2.7% among films, against a bar of 2% and 22% for predicting no change", "least_change_taken_as_resolved": "4%"}, "mean coordination number": {"bar": "missed, with an error in a change of 13% (15% among films), against a bar of 10% and 69% for predicting no change", "least_change_taken_as_resolved": "17%"}}, "failed": {"refractive index": "an error in a change of 76%, against a bar of 3.5% and 18% for predicting no change"}}, "atoms_in_the_cell": {"H": 38, "N": 42, "Si": 45}, "density_g_per_cm3": 2.53, "youngs_modulus_gpa": 141.286, "mean_coordination": 3.563, "mean_bond_length_angstrom": 1.776, "formation_energy_ev_per_atom": -0.624, "pressure_gpa": 4.636, "bulk_modulus_gpa": 106.395, "shear_modulus_gpa": 55.247, "failures": [], "structure_from_the_learned_potential": {"cubic_cell_side_angstrom": 10.746, "positions_angstrom": {"H": [[5.097, 3.819, 1.972], [1.385, 9.289, 10.414], [2.118, 0.516, 1.901], [10.269, 6.795, 5.349], [5.537, 1.137, 3.731], [0.837, 3.717, 4.137], [8.865, 9.245, 9.52], [7.852, 2.835, 3.396], [1.348, 7.646, 6.442], [0.32, 7.598, 0.865], [6.306, 2.001, 1.78], [4.686, 7.077, 6.203], [1.794, 8.584, 8.082], [0.782, 10.295, 3.484], [3.053, 10.217, 9.148], [5.716, 10.035, 4.401], [3.254, 3.203, 7.409], [8.5, 8.384, 0.684], [9.285, 4.107, 2.941], [0.327, 0.918, 1.239], [5.542, 1.135, 0.093], [6.755, 0.084, 6.185], [1.736, 7.892, 2.482], [2.786, 1.545, 9.014], [3.663, 0.29, 0.184], [9.158, 0.635, 7.868], [0.648, 1.652, 9.457], [0.563, 5.429, 10.586], [1.064, 0.076, 7.971], [1.514, 4.622, 5.71], [9.74, 0.502, 9.872], [2.3, 3.244, 2.97], [10.666, 8.723, 4.753], [5.822, 8.292, 5.443], [3.841, 8.898, 5.212], [10.466, 7.855, 9.358], [4.182, 10.152, 2.142], [9.619, 8.046, 2.273]], "N": [[8.1, 9.112, 5.018], [7.094, 8.867, 7.688], [6.105, 8.883, 10.348], [4.076, 4.439, 5.366], [4.804, 3.018, 9.328], [5.347, 6.298, 3.603], [9.111, 5.719, 0.91], [2.898, 5.955, 7.346], [0.105, 5.647, 7.621], [4.45, 5.679, 10.308], [3.906, 7.788, 0.852], [10.521, 2.81, 7.242], [8.036, 6.367, 3.372], [2.872, 2.755, 0.569], [8.096, 6.704, 9.037], [9.727, 8.454, 7.156], [8.786, 2.083, 1.101], [6.554, 6.704, 0.858], [10.195, 1.799, 3.523], [0.099, 5.994, 3.177], [0.34, 3.546, 1.413], [5.597, 2.319, 6.495], [5.66, 5.428, 7.955], [7.811, 0.427, 3.329], [7.609, 6.589, 6.24], [4.655, 7.922, 8.717], [9.74, 3.685, 9.693], [2.409, 5.485, 1.682], [10.343, 0.235, 5.697], [7.509, 1.914, 9.313], [9.453, 4.708, 5.278], [8.308, 2.011, 5.771], [7.059, 4.498, 10.093], [8.071, 4.165, 7.522], [1.966, 6.693, 9.815], [4.897, 3.558, 2.932], [5.466, 0.215, 8.459], [2.656, 6.573, 4.404], [6.774, 4.33, 4.975], [1.799, 3.912, 9.043], [7.6, 10.725, 0.645], [6.466, 8.73, 2.445]], "Si": [[7.758, 5.985, 10.64], [6.607, 6.885, 2.561], [3.28, 1.198, 1.278], [10.272, 4.6, 0.325], [2.797, 1.405, 4.828], [5.173, 7.407, 10.434], [8.551, 8.316, 8.441], [7.233, 9.093, 0.8], [3.978, 2.931, 6.183], [0.007, 7.132, 6.663], [5.425, 4.597, 9.477], [5.509, 0.573, 6.759], [5.786, 1.565, 9.483], [7.307, 5.806, 7.74], [9.618, 1.405, 6.725], [10.38, 4.461, 3.839], [3.084, 2.844, 9.611], [0.849, 7.921, 10.278], [7.124, 8.227, 6.115], [4.45, 6.637, 7.621], [2.269, 9.963, 7.941], [8.112, 3.5, 9.215], [3.53, 10.315, 5.998], [1.711, 6.498, 2.949], [5.27, 4.652, 4.175], [9.706, 9.368, 5.647], [7.041, 9.773, 3.848], [7.08, 3.157, 6.18], [3.089, 6.315, 0.348], [7.979, 5.557, 4.901], [5.771, 9.265, 8.734], [0.361, 2.953, 8.876], [4.129, 7.463, 4.137], [7.501, 1.184, 1.838], [9.848, 4.377, 6.898], [10.333, 2.049, 1.806], [2.729, 5.425, 5.704], [4.411, 8.702, 2.2], [8.56, 1.765, 4.1], [2.032, 3.792, 1.642], [0.573, 0.746, 4.33], [8.523, 1.053, 10.444], [1.684, 5.565, 8.5], [4.415, 1.891, 3.155], [9.457, 6.599, 2.385]]}}, "structure_relaxed_by_dft": {"cubic_cell_side_angstrom": 10.746, "positions_angstrom": {"H": [[5.106, 3.742, 1.983], [1.515, 9.316, 10.478], [2.082, 0.445, 1.812], [10.476, 6.783, 5.319], [5.476, 1.091, 3.693], [0.799, 3.693, 4.167], [8.921, 9.194, 9.56], [7.855, 2.785, 3.363], [1.402, 7.736, 6.623], [0.228, 7.635, 0.736], [6.276, 2.073, 1.777], [4.874, 7.035, 6.28], [1.862, 8.717, 8.118], [0.932, 10.309, 3.568], [3.054, 10.323, 9.226], [5.64, 10.015, 4.401], [3.25, 3.287, 7.449], [8.491, 8.417, 0.745], [9.245, 4.038, 2.98], [0.328, 0.908, 1.215], [5.556, 1.102, 0.1], [6.654, 0.122, 6.14], [1.65, 7.873, 2.399], [2.784, 1.553, 8.984], [3.719, 0.313, 0.177], [9.144, 0.638, 7.889], [0.641, 1.648, 9.466], [0.57, 5.447, 10.588], [1.019, 0.131, 8.087], [1.507, 4.614, 5.687], [9.741, 0.479, 9.872], [2.28, 3.232, 2.989], [10.658, 8.729, 4.723], [5.793, 8.399, 5.531], [4.233, 8.307, 5.178], [10.626, 8.02, 9.202], [4.232, 10.169, 2.112], [9.638, 8.051, 2.244]], "N": [[8.079, 9.107, 5.012], [7.12, 8.888, 7.718], [6.091, 8.909, 10.367], [4.097, 4.491, 5.374], [4.809, 3.001, 9.358], [5.327, 6.273, 3.539], [9.097, 5.707, 0.905], [2.899, 5.959, 7.325], [0.111, 5.665, 7.628], [4.45, 5.655, 10.328], [3.9, 7.778, 0.832], [10.511, 2.823, 7.237], [8.012, 6.374, 3.352], [2.854, 2.734, 0.568], [8.11, 6.694, 9.028], [9.699, 8.421, 7.119], [8.782, 2.094, 1.105], [6.551, 6.697, 0.822], [10.195, 1.745, 3.514], [0.056, 5.959, 3.147], [0.332, 3.536, 1.42], [5.576, 2.357, 6.502], [5.667, 5.39, 7.986], [7.757, 0.414, 3.329], [7.587, 6.595, 6.242], [4.698, 7.885, 8.737], [9.745, 3.693, 9.686], [2.372, 5.475, 1.652], [10.33, 0.235, 5.705], [7.517, 1.909, 9.322], [9.447, 4.759, 5.291], [8.302, 2.027, 5.766], [7.067, 4.487, 10.098], [8.072, 4.164, 7.514], [1.98, 6.699, 9.804], [4.849, 3.523, 2.941], [5.47, 0.213, 8.452], [2.599, 6.533, 4.334], [6.777, 4.328, 4.942], [1.8, 3.924, 9.046], [7.578, 0.013, 0.679], [6.424, 8.713, 2.436]], "Si": [[7.764, 5.979, 10.624], [6.579, 6.879, 2.526], [3.256, 1.176, 1.278], [10.279, 4.601, 0.329], [2.784, 1.476, 4.939], [5.176, 7.416, 10.431], [8.567, 8.314, 8.446], [7.218, 9.13, 0.816], [3.954, 2.99, 6.214], [0.069, 7.158, 6.676], [5.431, 4.579, 9.503], [5.395, 0.593, 6.741], [5.791, 1.54, 9.489], [7.299, 5.799, 7.739], [9.601, 1.409, 6.736], [10.346, 4.444, 3.85], [3.083, 2.838, 9.611], [0.918, 7.991, 10.225], [7.101, 8.25, 6.141], [4.474, 6.619, 7.616], [2.3, 10.123, 7.975], [8.115, 3.494, 9.215], [3.492, 10.277, 5.983], [1.65, 6.485, 2.901], [5.26, 4.646, 4.151], [9.685, 9.361, 5.627], [6.978, 9.762, 3.862], [7.06, 3.164, 6.164], [3.092, 6.307, 0.342], [7.957, 5.578, 4.895], [5.769, 9.271, 8.74], [0.366, 2.954, 8.873], [4.069, 7.412, 4.038], [7.464, 1.246, 1.862], [9.849, 4.4, 6.901], [10.328, 2.034, 1.801], [2.718, 5.438, 5.674], [4.369, 8.705, 2.177], [8.562, 1.715, 4.105], [2.03, 3.777, 1.648], [0.61, 0.766, 4.377], [8.526, 1.043, 10.458], [1.693, 5.579, 8.494], [4.327, 1.863, 3.201], [9.433, 6.604, 2.366]]}}, "run_times": ["melt and quenches on learned NEPs in LAMMPS, and an anneal on PET-MAD-S 1.6, 6 runs (125 to 128 atoms): 4,061 to 9,654 s each on 4 vCPUs (AMD EPYC, Intel Xeon).", "r²SCAN+rVV10 relaxation in VASP, 6 runs (125 to 128 atoms): 672 to 2,228 s each on 16 vCPUs (AMD EPYC, Intel Xeon).", "r²SCAN response to a field in VASP, 4 runs (125 to 128 atoms): 443 to 1,374 s each on 16 vCPUs (AMD EPYC, Intel Xeon).", "r²SCAN+rVV10 force constants in VASP, 4 runs (125 to 128 atoms): 523 to 837 s each on 16 vCPUs (AMD EPYC, Intel Xeon).", "r²SCAN+rVV10 elastic constants in VASP, 6 runs (125 to 128 atoms): 887 to 1,952 s each on 16 vCPUs (AMD EPYC, Intel Xeon).", "HSE06 levels in VASP, 4 runs (125 to 128 atoms): 99 to 125 s each on 16 vCPUs (AMD EPYC, Intel Xeon).", "r²SCAN optical spectrum in VASP, 4 runs (125 to 128 atoms): 357 to 787 s each on 16 vCPUs (AMD EPYC, Intel Xeon)."]}